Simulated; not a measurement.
{"formula": "La12RhIr6", "space_group": "R-3", "property": "Bader charges", "method": {"name": "r²SCAN, with Bader's analysis of the density", "program": "our DFT code", "known_error": "In our tests on over 100 crystals, our DFT code's and VASP's mean charges of an element differed by 0.01 e in the median, and by about 0.3 e at most, in perchlorates, where our DFT code's match a calculation with all the electrons."}, "notes": ["A Bader charge is not an oxidation state: in a salt it's usually smaller, and in an alloy it also counts how the atoms share the space.", "Our own script averages the atoms' charges, and gives any maximum of the density on a bond between two like atoms of a non-metal or metalloid to those atoms.", "Electrons between the atoms, as in an electride, count as an atom's unless the density has a maximum there.", "The values leave out spin–orbit coupling."], "values": {"mean_charges_e": {"La": 1.23, "Rh": -1.82, "Ir": -2.16}, "mean_basin_volumes_Å3": {"La": 26.6, "Rh": 33.8, "Ir": 37.9}}, "structure": {"cell": {"a": 12.851, "c": 12.182}, "sites": [["La", "18f", 0.0223, 0.2141, 0.3927], ["La", "18f", 0.0347, 0.2066, 0.884], ["Rh", "3a", 0, 0, 0], ["Ir", "18f", 0.0456, 0.2642, 0.651]], "relaxed_in": "r²SCAN", "starting_structure": "a calculated one from the Alexandria database"}, "ground_state": {"method": "r²SCAN", "program": "our DFT code", "energy_above_hull_meV_per_atom": 7, "magnetic_order": "none"}, "run_times": {"this_property": ["Our DFT code, r²SCAN single point with Bader charges (19 atoms, 160 k-points): 30 s on 16 vCPUs (AMD EPYC)."]}}